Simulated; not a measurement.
{"property": "core-level binding energies and their shifts (XPS)", "surface": "bare NiSi(010), in the setting Pnma, whose b is the shortest axis", "species": "SiH3(NSi2H6) (trisilylamine), after a reaction on the surface. It is split into H7NSi3 (bonded to the surface's Ni and Si), H (bonded to the surface's Si) and H (bonded to the surface's Ni). Within the adsorbate 2 Si–H bonds opened.", "structure_from": "r²SCAN+rVV10 in our DFT code relaxed it, after a search with a learned potential. That search was for the whole adsorbate and met this product on the way, so other products may lie lower, and the barrier to it wasn't calculated. In that functional it lies at -2.82 eV from the clean slab and the free adsorbate.", "series": ["Core levels of the products of the adsorption of the monoaminosilanes on bare NiSi(010), in the setting Pnma, whose b is the shortest axis, changing the amino group", "Core levels of the products of the adsorption of SiH3(NSi2H6) on bare silicides and aluminides, changing the compound"], "slab": "The slab was cut from the bulk crystal, with 5 atomic layers. The lowest 2 are held at the bulk's places. Here its cell has 40 Ni, 43 Si, 9 H and N in all, on 1.13 nm², which makes 0.89 of the added species per nm². This five-layer slab takes a (1×2) distortion of up to 0.5 Å, which is calculated and not a measured one, and an adsorbate can change it. The clean face is metastable, as a rearranged form of a slab of 80 atoms lies about 0.1 eV lower in r²SCAN+rVV10.", "definition": "A binding energy is the energy that takes one electron out of that atom's core shell, with the other electrons relaxed and the nuclei held, as in the main line of an X-ray photoelectron spectrum (XPS). It counts from the Fermi level. For a shift from a gas, the clean face's work function is added. A shift is this line less the other, so that a positive one is a higher binding energy. Its initial-state part is the change in the depth of the shell's Kohn–Sham level without a hole, and its final-state part is the rest, which is negative where the hole is better screened. Satellites, multiplets and vibrations are left out.", "method": "Plane-wave PAW DFT in VASP 6.6.1, in r²SCAN, RPBE and PBEsol, all on that one structure, with a cutoff of 450 eV, real-space projectors, Gaussian smearing of 0.15 eV, a shifted 3×3 mesh, and the Coulomb kernel cut off across the vacuum. The PAW files are Ni, Si_GW, H and N_GW. Each energy is the difference of two self-consistent total energies, with and without the hole (ΔSCF). The hole is spherical and has no spin, and the rest of the core is frozen. The runs have no spin. The electron goes to the Fermi level. Our own classical correction, for a charge and its mirror image with the calculated dipole, takes out the repulsion of the hole's periodic images. Charges are Bader's, from critic2, and count the hole's own. They're only a rough guide to a shift, since a hole makes its atom's basin swell, and the border between two atoms of one element moves easily. So a species' gain of Bader electrons overstates what the hole draws from the slab, most of all where its atom is bonded to the surface. A bond here is a distance within about 0.4 Å of the sum of two covalent radii. For H that is 0.3 Å, so a line's fragment may be named without an H that bridges to the surface.", "scale": "The calculation gives only differences, so each functional is made to match one measured line of each element, which no shift depends on: Si 2p3/2 at 107.1 eV in SiH4 gas (our estimate from the 107.3 eV that Ozaki et al., 2016 give for Si 2p, which we take for the doublet's centre); N 1s at 405.52 eV in NH3 gas (as given by Jana and Herbert, 2023); Ni 2p3/2 at 852.8 eV from the Fermi level in NiAl (as given by Hsu et al., 1988).", "known_errors": "Our lab check was on faces of metals, clean and with atoms or small molecules. r²SCAN missed 19 measured shifts of the substrate's own top atoms by 0.07 eV on average, or 20% of their mean size (RPBE by 0.06 eV and PBEsol by 0.06 eV), and by 0.1 at most, and had the right sign in 15 of the 15 of 0.2 eV or more. It missed 34 binding energies by 0.20 eV on average, or 0.05% (RPBE by 0.26 eV and PBEsol by 0.27 eV), and by 0.7 at most. In a change of those from one species or surface to another it missed by 0.29 eV, or 23% of the changes' mean size. That met our own marks. It had no case like this one, with such a species on this sort of substrate, so these values' errors may be larger. The scale of Ni is set in a metallic crystal, and carries over to other materials less well. On such scales r²SCAN's binding energies of gases were off from measurements by -0.1 to +0.1 eV for Sn, -1.2 to -0.3 eV for Ti, -1.1 to -0.3 eV for Cr, +0.3 to +0.4 eV for Fe and +0.2 to +0.9 eV for Co (at most 0.3%), and no other element was tested. A distance between such a line and another element's has that error too, and shifts between like compounds should be surer. On the molecules by which we chose the PAW files, r²SCAN's shifts differed on average from those of all-electron PySCF, whose whole core relaxes, by 0.18 eV for Si (7%; 6 molecules; 0.11 eV in the final-state part alone), 0.04 eV for N (1%; 8 molecules; 0.02 eV in the final-state part alone) and 0.08 eV for Ni (8%; 3 molecules; 0.23 eV in the final-state part alone). In tests on Al, Cu or Ru, a line moved by 0.02 eV on average and 0.07 at most with the holes twice as far apart, at the same coverage (6 holes, in PBEsol); by 0.01 eV on average and 0.02 at most with a finer k-mesh (6 holes, in PBEsol); by 0.04 eV on average and 0.14 at most with a cutoff of 600 eV and exact projectors (6 holes, in r²SCAN). At the top of a tall species the holes' distance moved one by 0.11 eV. No thicker slab of a metal was tested. No shift of a surface species from a free molecule was checked against measurements, and such a one also has the error of the face's vacuum level. The lines are for this coverage, and include the field of the species in the other cells. In three PBEsol tests outside metals, a quarter of the coverage moved a line by 0.14 to 0.37 eV, or 14 to 27% of the species' change to the vacuum level. A line also depends on its structure: bonds 0.02 Å shorter moved one molecule's Hf 4f by 0.22 eV.", "substrate": {"about": "Its own lines are of a hole in a supercell of 96 atoms of the bulk crystal, at the slab's calculated lattice. The scales' crystals have lattices of their own, so even a pure metal's line can differ a little from the one that sets its scale.", "binding_energy_eV": {"Ni 2p3/2": {"r²SCAN": 853.74, "RPBE": 853.68, "PBEsol": 853.66}, "Si 2p3/2": {"r²SCAN": 99.57, "RPBE": 99.68, "PBEsol": 99.77}}, "clean_face's_work_function_eV": {"r²SCAN": 4.72, "RPBE": 4.54, "PBEsol": 4.73}, "work_function_with_the_species_in_r²SCAN_eV": 4.37}, "lines": [{"line": "Si 2p3/2", "atom": "Si1", "which_is": "Si in H7NSi3, bonded to 2 H and N, and to Si and Ni of the surface", "atoms_like_it_with_itself": 1, "bond_lengths_ang": {"H": [1.49, 1.61], "N": [1.84], "surface Si": [2.37], "surface Ni": [2.54]}, "height_over_the_clean_face's_outermost_heavy_atom_ang": 1.7, "binding_energy_eV": {"r²SCAN": 100.67, "RPBE": 100.64, "PBEsol": 100.66}, "shifts": [{"from": "the substrate's own line", "eV": {"r²SCAN": 1.1, "RPBE": 0.97, "PBEsol": 0.9}, "initial-state_part_in_r²SCAN_eV": 0.52, "final-state_part_in_r²SCAN_eV": 0.58}, {"from": "free SiH3(NSi2H6)'s Si bonded to 3 H and N", "eV": {"r²SCAN": -1.77, "RPBE": -1.9, "PBEsol": -1.71}, "initial-state_part_in_r²SCAN_eV": 1.35, "final-state_part_in_r²SCAN_eV": -3.12}], "in_r²SCAN": {"bader_charge_without_and_with_the_hole_e": [1.69, 0.81], "species'_gain_of_bader_electrons_with_the_hole": 1.05, "correction_for_the_hole's_images_already_included_eV": -0.01}}, {"line": "N 1s", "atom": "N2", "which_is": "N in H7NSi3, bonded to 3 Si, and to Si of the surface", "atoms_like_it_with_itself": 1, "bond_lengths_ang": {"Si": [1.81, 1.84, 1.88], "surface Si": [1.88]}, "height_over_the_clean_face's_outermost_heavy_atom_ang": 1.7, "binding_energy_eV": {"r²SCAN": 398.41, "RPBE": 398.37, "PBEsol": 398.52}, "shifts": [{"from": "free SiH3(NSi2H6)'s N bonded to 3 Si", "eV": {"r²SCAN": -0.74, "RPBE": -0.89, "PBEsol": -0.75}, "initial-state_part_in_r²SCAN_eV": 1.93, "final-state_part_in_r²SCAN_eV": -2.67}], "in_r²SCAN": {"bader_charge_without_and_with_the_hole_e": [-2.36, -1.82], "species'_gain_of_bader_electrons_with_the_hole": 0.72, "correction_for_the_hole's_images_already_included_eV": -0.01}}, {"line": "Si 2p3/2", "atom": "Si3", "which_is": "Si in H7NSi3, bonded to 2 H and N, and to Ni of the surface", "atoms_like_it_with_itself": 1, "bond_lengths_ang": {"H": [1.49, 1.49], "N": [1.88], "surface Ni": [2.23]}, "height_over_the_clean_face's_outermost_heavy_atom_ang": 2.1, "binding_energy_eV": {"r²SCAN": 100.35, "RPBE": 100.36, "PBEsol": 100.37}, "shifts": [{"from": "the substrate's own line", "eV": {"r²SCAN": 0.78, "RPBE": 0.68, "PBEsol": 0.6}, "initial-state_part_in_r²SCAN_eV": 0.07, "final-state_part_in_r²SCAN_eV": 0.71}, {"from": "free SiH3(NSi2H6)'s Si bonded to 3 H and N", "eV": {"r²SCAN": -2.09, "RPBE": -2.19, "PBEsol": -2.01}, "initial-state_part_in_r²SCAN_eV": 0.9, "final-state_part_in_r²SCAN_eV": -2.99}], "in_r²SCAN": {"bader_charge_without_and_with_the_hole_e": [2.22, 1.37], "species'_gain_of_bader_electrons_with_the_hole": 1.15, "correction_for_the_hole's_images_already_included_eV": -0.01}}, {"line": "Si 2p3/2", "atom": "Si4", "which_is": "Si in H7NSi3, bonded to 3 H and N", "atoms_like_it_with_itself": 1, "bond_lengths_ang": {"H": [1.48, 1.48, 1.48], "N": [1.81]}, "height_over_the_clean_face's_outermost_heavy_atom_ang": 2.9, "binding_energy_eV": {"r²SCAN": 101.28, "RPBE": 101.22, "PBEsol": 101.15}, "shifts": [{"from": "the substrate's own line", "eV": {"r²SCAN": 1.71, "RPBE": 1.55, "PBEsol": 1.38}, "initial-state_part_in_r²SCAN_eV": 0.13, "final-state_part_in_r²SCAN_eV": 1.58}, {"from": "free SiH3(NSi2H6)'s Si bonded to 3 H and N", "eV": {"r²SCAN": -1.16, "RPBE": -1.32, "PBEsol": -1.23}, "initial-state_part_in_r²SCAN_eV": 0.95, "final-state_part_in_r²SCAN_eV": -2.11}], "in_r²SCAN": {"bader_charge_without_and_with_the_hole_e": [2.7, 1.85], "species'_gain_of_bader_electrons_with_the_hole": 0.65, "correction_for_the_hole's_images_already_included_eV": -0.05}}, {"line": "Ni 2p3/2", "atom": "Ni5", "which_is": "surface Ni bonded to H and 4 Si, and to Si of the species", "atoms_like_it_with_itself": 1, "bond_lengths_ang": {"H": [1.61], "Si": [2.28, 2.29, 2.3, 2.36], "species Si": [2.54]}, "height_over_the_clean_face's_outermost_heavy_atom_ang": 0.1, "binding_energy_eV": {"r²SCAN": 853.24, "RPBE": 853.19, "PBEsol": 853.2}, "shifts": [{"from": "the substrate's own line", "eV": {"r²SCAN": -0.5, "RPBE": -0.48, "PBEsol": -0.47}, "initial-state_part_in_r²SCAN_eV": -0.44, "final-state_part_in_r²SCAN_eV": -0.06}], "in_r²SCAN": {"bader_charge_without_and_with_the_hole_e": [-0.38, -0.01], "correction_for_the_hole's_images_already_included_eV": 0.0}}, {"line": "Ni 2p3/2", "atom": "Ni6", "which_is": "surface Ni bonded to H and 4 Si, and to Si of the species", "atoms_like_it_with_itself": 1, "bond_lengths_ang": {"H": [1.52], "Si": [2.26, 2.33, 2.37, 2.38], "species Si": [2.23]}, "height_over_the_clean_face's_outermost_heavy_atom_ang": 0.2, "binding_energy_eV": {"r²SCAN": 853.84, "RPBE": 853.76, "PBEsol": 853.74}, "shifts": [{"from": "the substrate's own line", "eV": {"r²SCAN": 0.1, "RPBE": 0.08, "PBEsol": 0.07}, "initial-state_part_in_r²SCAN_eV": 0.13, "final-state_part_in_r²SCAN_eV": -0.03}], "in_r²SCAN": {"bader_charge_without_and_with_the_hole_e": [-0.51, -0.15], "correction_for_the_hole's_images_already_included_eV": 0.0}}, {"line": "Si 2p3/2", "atom": "Si7", "which_is": "surface Si bonded to 4 Ni and Si, and to N of the species", "atoms_like_it_with_itself": 1, "bond_lengths_ang": {"Ni": [2.26, 2.28, 2.31, 2.38], "Si": [2.49], "species N": [1.88]}, "height_over_the_clean_face's_outermost_heavy_atom_ang": 0.0, "binding_energy_eV": {"r²SCAN": 99.82, "RPBE": 99.88, "PBEsol": 99.97}, "shifts": [{"from": "the substrate's own line", "eV": {"r²SCAN": 0.25, "RPBE": 0.2, "PBEsol": 0.2}, "initial-state_part_in_r²SCAN_eV": 0.15, "final-state_part_in_r²SCAN_eV": 0.1}], "in_r²SCAN": {"bader_charge_without_and_with_the_hole_e": [0.95, 0.15], "correction_for_the_hole's_images_already_included_eV": 0.0}}, {"line": "Si 2p3/2", "atom": "Si8", "which_is": "surface Si bonded to H, 4 Ni and Si", "atoms_like_it_with_itself": 1, "bond_lengths_ang": {"H": [1.5], "Ni": [2.28, 2.33, 2.36, 2.37], "Si": [2.58]}, "height_over_the_clean_face's_outermost_heavy_atom_ang": 0.1, "binding_energy_eV": {"r²SCAN": 99.21, "RPBE": 99.3, "PBEsol": 99.4}, "shifts": [{"from": "the substrate's own line", "eV": {"r²SCAN": -0.36, "RPBE": -0.37, "PBEsol": -0.37}, "initial-state_part_in_r²SCAN_eV": -0.46, "final-state_part_in_r²SCAN_eV": 0.1}], "in_r²SCAN": {"bader_charge_without_and_with_the_hole_e": [0.96, 0.04], "correction_for_the_hole's_images_already_included_eV": 0.0}}, {"line": "Si 2p3/2", "atom": "Si9", "which_is": "surface Si bonded to 4 Ni and Si, and to Si of the species", "atoms_like_it_with_itself": 1, "bond_lengths_ang": {"Ni": [2.26, 2.34, 2.34, 2.39], "Si": [2.59], "species Si": [2.37]}, "height_over_the_clean_face's_outermost_heavy_atom_ang": 0.1, "binding_energy_eV": {"r²SCAN": 99.09, "RPBE": 99.21, "PBEsol": 99.32}, "shifts": [{"from": "the substrate's own line", "eV": {"r²SCAN": -0.48, "RPBE": -0.47, "PBEsol": -0.44}, "initial-state_part_in_r²SCAN_eV": -0.48, "final-state_part_in_r²SCAN_eV": 0.0}], "in_r²SCAN": {"bader_charge_without_and_with_the_hole_e": [0.47, -0.64], "correction_for_the_hole's_images_already_included_eV": 0.0}}], "agreement_of_the_functionals": {"shifts_whose_sign_they_agree_on": 11, "shifts_whose_sign_they_disagree_on": 0, "other_shifts_within_0.1_eV_of_zero_in_one_or_more": 1, "their_mean_span": "0.13 eV, or 14% of the shifts' mean size"}, "clean_face's_top_atoms'_binding_energies_in_r²SCAN_eV": ["Si bonded to 4 Ni and Si, 0.0 Å deep: 98.99", "Ni bonded to 4 Si, 0.0 Å deep: 852.90", "Si bonded to 5 Ni, 0.0 Å deep: 99.49", "Ni bonded to 5 Si, 0.1 Å deep: 852.82", "Ni bonded to 6 Si, 1.4 Å deep: 853.49", "Si bonded to 6 Ni and Si, 1.7 Å deep: 99.35", "Ni bonded to 6 Si, 2.0 Å deep: 853.55"], "structure": {"about": "In Å, with z along the outward normal. The atoms with lines are numbered, and the rest of the species and the slab's nearest atoms follow.", "cell_ang": [[10.179, 0.0, 0.0], [0.0, 11.095, 0.0], [0.0, 0.0, 21.0]], "atoms": ["Si1 0.00 0.00 0.00", "N2 1.84 -0.13 0.03", "Si3 2.37 -1.90 0.38", "Si4 2.64 0.95 1.24", "Ni5 0.13 1.97 -1.60", "Ni6 2.76 -3.07 -1.48", "Si7 1.96 0.61 -1.69", "Si8 -3.21 0.56 -1.57", "Si9 -0.70 -1.61 -1.59", "H 4.09 0.96 0.95", "H 2.36 0.38 2.57", "H 2.05 2.30 1.12", "H -0.40 -0.12 1.44", "H -0.27 1.59 -0.08", "H 1.22 -2.31 1.24", "H 3.50 -1.62 1.31", "H -2.93 -0.01 -0.20", "H 2.96 -3.55 -0.06", "Ni 2.77 2.71 -1.85", "Ni -2.38 -3.13 -1.72", "Si 4.55 -1.69 -1.66", "Ni -4.92 2.05 -1.74", "Si 1.10 3.17 -3.28", "Si -1.37 1.29 -3.22", "Ni 2.87 -0.88 -3.20", "Si 3.66 -4.24 -3.29", "Ni -2.40 2.72 -1.86", "Ni -2.24 -0.86 -3.19", "Ni 0.16 -3.77 -1.80", "Si -0.68 4.18 -1.72", "Ni -4.76 -0.24 -3.17", "Si 1.87 -5.25 -1.73", "Ni 0.33 -0.21 -3.22", "Si 1.21 -2.39 -3.15", "Si 3.78 1.31 -3.24", "Ni 5.31 -3.81 -1.82", "Si 1.90 0.33 -4.94", "Si -1.42 -4.27 -3.33", "Si -3.97 3.22 -3.35", "Si -0.64 -1.42 -4.93"]}, "run_times": ["the ground state of a slab in VASP, in PBEsol and then RPBE and then r²SCAN (93 atoms): 1,788 s on 16 vCPUs (AMD EPYC).", "a core hole of a slab in VASP, in PBEsol and then RPBE and then r²SCAN, 9 runs (93 atoms): 1,801 to 2,309 s each on 16 vCPUs (AMD EPYC)."]}